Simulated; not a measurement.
{"formula": "Mn4Nb2O9", "space_group": "P-3c1", "property": "relaxed structure and ground state", "method": {"name": "LDA", "program": "dft", "in_general": "The crystal is relaxed with density functional theory in a plane-wave PAW code, using LDA, the local density approximation, with spin. DFT starts from a learned potential's guess (PET-MAD or PET-OMat) where that lies near the starting structure, and from the starting structure too where the guess goes far. A few collinear magnetic orders are tried wherever a moment survives, and the relaxation keeps the starting symmetry unless such an order lowers it. All this is at 0 K, for perfectly ordered crystals, without zero-point energy, spin–orbit coupling, a Hubbard U or long-range dispersion forces.", "caveats": ["Its PAW files were made for PBE, and in tests two programs' LDA formation energies typically differed by 0.01 eV per atom, and by 0.02 in oxides."]}, "values": {"volume_Å3_per_atom": 10.68, "density_g_per_cm3": 5.7, "formation_energy_eV_per_atom": -2.116, "band_gap_eV": 0.85, "least_direct_gap_eV": 0.87, "magnetic_order": "antiferromagnetic", "net_spin_moment_μB_per_formula_unit": 0.0, "largest_atomic_spin_moment_μB": 3.66}, "structure": {"cell": {"a": 5.117, "c": 14.129}, "sites": [["Mn", "4d", "1/3", "2/3", 0.0157], ["Mn", "4d", "1/3", "2/3", 0.3055], ["Nb", "4c", 0, 0, 0.1426], ["O", "6f", 0.2896, 0, 0.25], ["O", "12g", 0.0216, 0.3461, 0.916]], "relaxed_in": "LDA", "starting_structure": "a measured one from the Crystallography Open Database", "before_relaxation": {"space_group": "P-3c1", "cell": {"a": 5.329, "c": 14.315}, "sites": [["Mn", "4d", "1/3", "2/3", 0.019], ["Mn", "4d", "1/3", "2/3", 0.3034], ["Nb", "4c", 0, 0, 0.1426], ["O", "6f", 0.276, 0, 0.25], ["O", "12g", 0.028, 0.336, 0.914]]}}, "measured": ["Measured at an unlisted temperature: a = 5.329 Å and c = 14.315 Å (Rohweder and Müller-Buschbaum, Journal of the Less Common Metals, 1988; COD 2002395). The relaxed volume is 9.0% smaller. In the measured cell, the relaxed fractional coordinates put every atom within 0.09 Å of its measured place."], "notes_on_the_results": {"notes": ["Relaxed Mn₄Nb₂O₉: space group P-3c1, 30 atoms in the primitive cell, 10.68 Å³ per atom, 5.70 g/cm³", "Neighbours: Mn1 has 6 O (3 at 2.03 and 3 at 2.15 Å) [MnO₆ octahedron, angles 82 to 99°]. Mn2 has 6 O (3 at 1.99 and 3 at 2.25 Å) [MnO₆ octahedron, uneven bonds, angles 77 to 105°]. Nb has 6 O (3 at 1.91 and 3 at 2.12 Å) [NbO₆ octahedron, uneven bonds, angles 74 to 103°]. O1 has 2 Mn at 1.99 Å and 2 Nb at 2.12 Å. O2 has 1 Nb at 1.91 Å and 3 Mn (1 at 2.03, 1 at 2.15 and 1 at 2.25 Å). The shortest Mn–Mn distance is 2.97 Å, Nb–Nb 3.03 Å and Mn–Nb 3.04 Å.", "Formation energy: −2.116 eV per atom, from α-Mn (space group I-43m), bcc Nb (space group Im-3m) and O₂ molecules.", "Magnetism: antiferromagnetic, with no net moment. Spins are parallel out to 2.97 Å, and opposed in all of the Mn1–Mn1 pairs at 2.99 Å and in all of the Mn2–Mn2 pairs at 3.34 Å. The spins form alternating (100) layers, 1.5 to 3.0 Å apart. The moments within atomic spheres, whose radii are about 0.4 of each atom's shortest bond and so grow with it, are Mn1 ±3.66, Mn2 ±3.62, Nb ±0.04 μB.", "This is the lowest state found from 52 collinear starts. On the structure relaxed from parallel spins, rougher runs with fewer k-points give the states these energies in meV per Mn, by the share of pairs that are opposed: this order (none of Mn1–Mn2 at 3.00 Å, all of Mn1–Mn1 at 3.05 Å and all of Mn2–Mn2 at 6.23 Å), −187; half of Mn1–Mn2 at 3.00 Å, all of Mn1–Mn1 at 3.05 Å and all of Mn2–Mn2 at 6.23 Å, −170; half of Mn1–Mn2 at 3.00 Å, all of Mn1–Mn1 at 3.05 Å and none of Mn2–Mn2 at 6.23 Å, −169; all of Mn1–Mn2 at 3.00 Å, all of Mn1–Mn1 at 3.05 Å and all of Mn2–Mn2 at 6.23 Å, −152; parallel, 0. With each relaxed and with the full k-points, this state lies 214 meV per Mn below parallel spins. The list leaves out further states, from −160 up.", "Band gap (LDA): 0.85 eV, indirect, from a point near k = (0.38, 0.24, 0) to M. At their nearest, the two edges' k-points lie 0.29 Å⁻¹ apart. The least direct gap is 0.87 eV, at M. Here k is in the reciprocal axes of the conventional cell."]}, "run_times": {"this_calculation": ["The learned potential PET-OMat, first guess at the structure, which DFT may not use (30 atoms): 15 s on 4 vCPUs (Intel Xeon).", "LDA single point, 46 runs (30 atoms, spin-polarised): from 8 s to 38 s (both of those: 50 k-points, light settings) on 4 vCPUs, summing to 14 min.", "LDA single point, 11 runs (spin-polarised): from 11 s (30 atoms, 144 k-points) to 29 s (60 atoms, 36 k-points, light settings) on 16 vCPUs (AMD EPYC), summing to 3.1 min.", "LDA relaxation, 3 runs (30 atoms, spin-polarised): from 10 s (72 k-points, 2 steps) to 33 s (36 k-points, 6 steps) on 16 vCPUs (AMD EPYC), summing to 55 s.", "LDA single point with band energies, 2 runs (30 atoms, 144 k-points, spin-polarised): 19 s (bands at 18 k-points) and 26 s (bands at 55 k-points) on 16 vCPUs (AMD EPYC).", "Together these used 2.2 vCPU-hours."]}}